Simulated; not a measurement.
{"material": "amorphous Ti₀.₈Sc₀.₂O₁.₉ on 4H-SiC", "family": "amorphous insulators on GaN and silicon carbide", "design": {"channel": "4H-SiC", "host": "Ti", "guest": "Sc", "share": 0.2, "nitrogen": 0}, "what": "one periodic stack of amorphous Ti₀.₈Sc₀.₂O₁.₉ and 4H-SiC(0001), with two interfaces", "formula": "Sc6Ti24C120H24O69Si120", "method": "Quenched from the melt with the learned potential PET-MAD, and partly relaxed in r²SCAN with the channel's inner planes held. The barriers use this stack's line-up, HSE06 edges for the channel, and dielectric-dependent PBE0 edges for the vibrating glass. The channel is two mirrored halves, whose backs are capped with hydrogen and face each other across a gap.", "check_against_measurements": {"summary": "Barriers for holes were compared with 18 photoemission values from three groups, mostly of simple oxides on GaN. A change of insulator within one group's values was 0.63 eV off, against 1.03 eV for predicting no change, but among the metal oxides alone it was hardly better than predicting no change. Barriers for electrons failed the same check (1.6 eV off, no better than no change), and oxynitrides, the interface's own dipole and the other properties are unchecked.", "properties": {"barrier for holes": {"bar": "missed, with an error in a change of 0.63 eV, where 0.5 was allowed and predicting no change gives 1.03", "least_change_taken_as_resolved": "0.65 eV"}}, "failed": {"barrier for electrons": "an error in a change of 1.63 eV, against a bar of 0.50 and 1.60 for predicting no change"}}, "known_limit": "Against 12 measured cases on GaN and SiC, ten of this method's conduction edges were within about 0.8 eV, as often high as low. MgO's was about 3 eV too low, and that of an oxide of Al and Ti 1.5 eV too high. So a change in the barrier for electrons between insulators was no better than predicting none.", "caveats": ["By our own rule, a cell is partly crystallised if its cations' strongest Bragg peak is over half a perfect crystal's. Glassy ones have 0.15 to 0.4 of it, and some lie between.", "The hybrid's gaps of these glasses can miss those of real films by about 2 eV either way. Silica's is 9.9 eV against a measured 8.9 (Afanas'ev and Stesmans, 2000), and MgO's barriers on GaN are 2.3 eV for holes and 0.1 for electrons, against a measured 1.2 and 2.8 (Supardan and colleagues, 2019)."], "quench_ps": 13.8, "partly_crystallised": false, "strongest_bragg_peak_of_the_cations": 0.406, "barriers_ev": {"electrons": -0.296, "holes": 1.93}, "r2scan_gap_at_one_k_point_ev": 1.82, "largest_force_left_ev_angstrom": 0.057, "structure_from_learned_potential": {"lattice_angstrom": [[9.228, 5.328, 0.0], [-9.228, 5.328, 0.0], [0.0, 0.0, 42.873]], "sites_fractional": [["Si", 0.9941, 0.4968, 0.6394], ["Si", 0.1628, 0.8312, 0.638], ["Si", 0.9924, 0.9975, 0.6406], ["Si", 0.163, 0.3354, 0.6391], ["Si", 0.3335, 0.665, 0.6397], ["Si", 0.3304, 0.1618, 0.6388], ["Si", 0.4914, 0.4936, 0.6397], ["Si", 0.6645, 0.8353, 0.6392], ["Si", 0.4935, 0.9946, 0.639], ["Si", 0.6645, 0.3351, 0.6405], ["Si", 0.8329, 0.6642, 0.6397], ["Si", 0.8324, 0.1653, 0.6396], ["C", 0.164, 0.6633, 0.6255], ["C", 0.3302, 0.9974, 0.6234], ["C", 0.1631, 0.1654, 0.6262], ["C", 0.3301, 0.4987, 0.6239], ["C", 0.4974, 0.8315, 0.624], ["C", 0.4972, 0.3305, 0.6247], ["C", 0.6633, 0.6642, 0.6266], ["C", 0.8304, 0.9996, 0.624], ["C", 0.6634, 0.1655, 0.6265], ["C", 0.8301, 0.4981, 0.6241], ["C", 0.9961, 0.8329, 0.6249], ["C", 0.9961, 0.3321, 0.6242], ["Si", 0.1662, 0.6657, 0.5809], ["Si", 0.3331, 0.9997, 0.5801], ["Si", 0.1658, 0.1663, 0.5812], ["Si", 0.3328, 0.4999, 0.5804], ["Si", 0.4995, 0.833, 0.5804], ["Si", 0.4997, 0.3329, 0.5807], ["Si", 0.666, 0.6662, 0.5813], ["Si", 0.8329, 0.0001, 0.5805], ["Si", 0.6662, 0.1666, 0.5813], ["Si", 0.8327, 0.4995, 0.5805], ["Si", 0.999, 0.8334, 0.5807], ["Si", 0.9993, 0.3332, 0.5805], ["C", 0.1667, 0.5, 0.5659], ["C", 0.3333, 0.8333, 0.5659], ["C", 0.1667, 1.0, 0.5659], ["C", 0.3333, 0.3333, 0.5659], ["C", 0.5, 0.6667, 0.5659], ["C", 0.5, 0.1667, 0.5659], ["C", 0.6667, 0.5, 0.5659], ["C", 0.8333, 0.8333, 0.5659], ["C", 0.6667, 1.0, 0.5659], ["C", 0.8333, 0.3333, 0.5659], ["C", 0.0, 0.6667, 0.5659], ["C", 0.0, 0.1667, 0.5659], ["Si", 0.1667, 0.5, 0.5217], ["Si", 0.3333, 0.8333, 0.5217], ["Si", 0.1667, 1.0, 0.5217], ["Si", 0.3333, 0.3333, 0.5217], ["Si", 0.5, 0.6667, 0.5217], ["Si", 0.5, 0.1667, 0.5217], ["Si", 0.6667, 0.5, 0.5217], ["Si", 0.8333, 0.8333, 0.5217], ["Si", 0.6667, 1.0, 0.5217], ["Si", 0.8333, 0.3333, 0.5217], ["Si", 0.0, 0.6667, 0.5217], ["Si", 0.0, 0.1667, 0.5217], ["C", 0.1667, 0.6667, 0.507], ["C", 0.3333, 0.0, 0.507], ["C", 0.1667, 0.1667, 0.507], ["C", 0.3333, 0.5, 0.507], ["C", 0.5, 0.8333, 0.507], ["C", 0.5, 0.3333, 0.507], ["C", 0.6667, 0.6667, 0.507], ["C", 0.8333, 0.0, 0.507], ["C", 0.6667, 0.1667, 0.507], ["C", 0.8333, 0.5, 0.507], ["C", 0.0, 0.8333, 0.507], ["C", 0.0, 0.3333, 0.507], ["Si", 0.1667, 0.6667, 0.463], ["Si", 0.3333, 0.0, 0.463], ["Si", 0.1667, 0.1667, 0.463], ["Si", 0.3333, 0.5, 0.463], ["Si", 0.5, 0.8333, 0.463], ["Si", 0.5, 0.3333, 0.463], ["Si", 0.6667, 0.6667, 0.463], ["Si", 0.8333, 0.0, 0.463], ["Si", 0.6667, 0.1667, 0.463], ["Si", 0.8333, 0.5, 0.463], ["Si", 0.0, 0.8333, 0.463], ["Si", 0.0, 0.3333, 0.463], ["C", 1.0, 0.5, 0.4485], ["C", 0.1667, 0.8333, 0.4485], ["C", 0.0, 0.0, 0.4485], ["C", 0.1667, 0.3333, 0.4485], ["C", 0.3333, 0.6667, 0.4485], ["C", 0.3333, 0.1667, 0.4485], ["C", 0.5, 0.5, 0.4485], ["C", 0.6667, 0.8333, 0.4485], ["C", 0.5, 1.0, 0.4485], ["C", 0.6667, 0.3333, 0.4485], ["C", 0.8333, 0.6667, 0.4485], ["C", 0.8333, 0.1667, 0.4485], ["Si", 1.0, 0.5, 0.4043], ["Si", 0.1667, 0.8333, 0.4043], ["Si", 0.0, 0.0, 0.4043], ["Si", 0.1667, 0.3333, 0.4043], ["Si", 0.3333, 0.6667, 0.4043], ["Si", 0.3333, 0.1667, 0.4043], ["Si", 0.5, 0.5, 0.4043], ["Si", 0.6667, 0.8333, 0.4043], ["Si", 0.5, 1.0, 0.4043], ["Si", 0.6667, 0.3333, 0.4043], ["Si", 0.8333, 0.6667, 0.4043], ["Si", 0.8333, 0.1667, 0.4043], ["C", 0.1667, 0.6667, 0.3896], ["C", 0.3333, 0.0, 0.3896], ["C", 0.1667, 0.1667, 0.3896], ["C", 0.3333, 0.5, 0.3896], ["C", 0.5, 0.8333, 0.3896], ["C", 0.5, 0.3333, 0.3896], ["C", 0.6667, 0.6667, 0.3896], ["C", 0.8333, 0.0, 0.3896], ["C", 0.6667, 0.1667, 0.3896], ["C", 0.8333, 0.5, 0.3896], ["C", 0.0, 0.8333, 0.3896], ["C", 0.0, 0.3333, 0.3896], ["H", 0.1667, 0.6667, 0.3646], ["H", 0.3333, 0.0, 0.3646], ["H", 0.1667, 0.1667, 0.3646], ["H", 0.3333, 0.5, 0.3646], ["H", 0.5, 0.8333, 0.3646], ["H", 0.5, 0.3333, 0.3646], ["H", 0.6667, 0.6667, 0.3646], ["H", 0.8333, 0.0, 0.3646], ["H", 0.6667, 0.1667, 0.3646], ["H", 0.8333, 0.5, 0.3646], ["H", 0.0, 0.8333, 0.3646], ["H", 0.0, 0.3333, 0.3646], ["Si", 0.0009, 0.502, 0.9985], ["Si", 0.1714, 0.8382, 0.9994], ["Si", 0.002, 0.0047, 0.999], ["Si", 0.1682, 0.3359, 0.9994], ["Si", 0.3348, 0.6681, 1.0], ["Si", 0.3349, 0.1705, 0.0009], ["Si", 0.4988, 0.5036, 0.9995], ["Si", 0.6713, 0.8386, 0.9993], ["Si", 0.5023, 0.0062, 0.0023], ["Si", 0.671, 0.3416, 0.999], ["Si", 0.8343, 0.6712, 0.9998], ["Si", 0.8352, 0.1722, 0.9987], ["C", 0.1681, 0.6699, 0.0135], ["C", 0.3344, 0.0038, 0.0156], ["C", 0.1675, 0.1696, 0.0142], ["C", 0.3327, 0.5013, 0.0151], ["C", 0.5026, 0.8366, 0.014], ["C", 0.502, 0.3376, 0.0139], ["C", 0.6671, 0.67, 0.0141], ["C", 0.8362, 0.0051, 0.0141], ["C", 0.6702, 0.1735, 0.0145], ["C", 0.8365, 0.5056, 0.0144], ["C", 0.0029, 0.8377, 0.0134], ["C", 0.002, 0.3361, 0.0139], ["Si", 0.1666, 0.667, 0.0582], ["Si", 0.3331, 0.0005, 0.0592], ["Si", 0.1664, 0.1671, 0.0586], ["Si", 0.3329, 0.4999, 0.0588], ["Si", 0.5006, 0.8335, 0.0585], ["Si", 0.5006, 0.3342, 0.0584], ["Si", 0.6666, 0.6671, 0.0584], ["Si", 0.834, 0.001, 0.0583], ["Si", 0.6678, 0.1684, 0.0586], ["Si", 0.8339, 0.5009, 0.0584], ["Si", 0.0005, 0.834, 0.0582], ["Si", 0.0004, 0.3337, 0.0582], ["C", 0.1667, 0.5, 0.0733], ["C", 0.3333, 0.8333, 0.0733], ["C", 0.1667, 1.0, 0.0733], ["C", 0.3333, 0.3333, 0.0733], ["C", 0.5, 0.6667, 0.0733], ["C", 0.5, 0.1667, 0.0733], ["C", 0.6667, 0.5, 0.0733], ["C", 0.8333, 0.8333, 0.0733], ["C", 0.6667, 1.0, 0.0733], ["C", 0.8333, 0.3333, 0.0733], ["C", 0.0, 0.6667, 0.0733], ["C", 0.0, 0.1667, 0.0733], ["Si", 0.1667, 0.5, 0.1175], ["Si", 0.3333, 0.8333, 0.1175], ["Si", 0.1667, 1.0, 0.1175], ["Si", 0.3333, 0.3333, 0.1175], ["Si", 0.5, 0.6667, 0.1175], ["Si", 0.5, 0.1667, 0.1175], ["Si", 0.6667, 0.5, 0.1175], ["Si", 0.8333, 0.8333, 0.1175], ["Si", 0.6667, 1.0, 0.1175], ["Si", 0.8333, 0.3333, 0.1175], ["Si", 0.0, 0.6667, 0.1175], ["Si", 0.0, 0.1667, 0.1175], ["C", 0.1667, 0.6667, 0.1322], ["C", 0.3333, 0.0, 0.1322], ["C", 0.1667, 0.1667, 0.1322], ["C", 0.3333, 0.5, 0.1322], ["C", 0.5, 0.8333, 0.1322], ["C", 0.5, 0.3333, 0.1322], ["C", 0.6667, 0.6667, 0.1322], ["C", 0.8333, 0.0, 0.1322], ["C", 0.6667, 0.1667, 0.1322], ["C", 0.8333, 0.5, 0.1322], ["C", 0.0, 0.8333, 0.1322], ["C", 0.0, 0.3333, 0.1322], ["Si", 0.1667, 0.6667, 0.1762], ["Si", 0.3333, 0.0, 0.1762], ["Si", 0.1667, 0.1667, 0.1762], ["Si", 0.3333, 0.5, 0.1762], ["Si", 0.5, 0.8333, 0.1762], ["Si", 0.5, 0.3333, 0.1762], ["Si", 0.6667, 0.6667, 0.1762], ["Si", 0.8333, 0.0, 0.1762], ["Si", 0.6667, 0.1667, 0.1762], ["Si", 0.8333, 0.5, 0.1762], ["Si", 0.0, 0.8333, 0.1762], ["Si", 0.0, 0.3333, 0.1762], ["C", 1.0, 0.5, 0.1907], ["C", 0.1667, 0.8333, 0.1907], ["C", 0.0, 0.0, 0.1907], ["C", 0.1667, 0.3333, 0.1907], ["C", 0.3333, 0.6667, 0.1907], ["C", 0.3333, 0.1667, 0.1907], ["C", 0.5, 0.5, 0.1907], ["C", 0.6667, 0.8333, 0.1907], ["C", 0.5, 1.0, 0.1907], ["C", 0.6667, 0.3333, 0.1907], ["C", 0.8333, 0.6667, 0.1907], ["C", 0.8333, 0.1667, 0.1907], ["Si", 1.0, 0.5, 0.2349], ["Si", 0.1667, 0.8333, 0.2349], ["Si", 0.0, 0.0, 0.2349], ["Si", 0.1667, 0.3333, 0.2349], ["Si", 0.3333, 0.6667, 0.2349], ["Si", 0.3333, 0.1667, 0.2349], ["Si", 0.5, 0.5, 0.2349], ["Si", 0.6667, 0.8333, 0.2349], ["Si", 0.5, 1.0, 0.2349], ["Si", 0.6667, 0.3333, 0.2349], ["Si", 0.8333, 0.6667, 0.2349], ["Si", 0.8333, 0.1667, 0.2349], ["C", 0.1667, 0.6667, 0.2496], ["C", 0.3333, 0.0, 0.2496], ["C", 0.1667, 0.1667, 0.2496], ["C", 0.3333, 0.5, 0.2496], ["C", 0.5, 0.8333, 0.2496], ["C", 0.5, 0.3333, 0.2496], ["C", 0.6667, 0.6667, 0.2496], ["C", 0.8333, 0.0, 0.2496], ["C", 0.6667, 0.1667, 0.2496], ["C", 0.8333, 0.5, 0.2496], ["C", 0.0, 0.8333, 0.2496], ["C", 0.0, 0.3333, 0.2496], ["H", 0.1667, 0.6667, 0.2746], ["H", 0.3333, 0.0, 0.2746], ["H", 0.1667, 0.1667, 0.2746], ["H", 0.3333, 0.5, 0.2746], ["H", 0.5, 0.8333, 0.2746], ["H", 0.5, 0.3333, 0.2746], ["H", 0.6667, 0.6667, 0.2746], ["H", 0.8333, 0.0, 0.2746], ["H", 0.6667, 0.1667, 0.2746], ["H", 0.8333, 0.5, 0.2746], ["H", 0.0, 0.8333, 0.2746], ["H", 0.0, 0.3333, 0.2746], ["Ti", 0.4905, 0.4968, 0.8179], ["Ti", 0.8241, 0.512, 0.7063], ["O", 0.6789, 0.3319, 0.7908], ["O", 0.6614, 0.9697, 0.7262], ["O", 0.4599, 0.4651, 0.6771], ["Ti", 0.5303, 0.1891, 0.8094], ["O", 0.6547, 0.5008, 0.7271], ["O", 0.2403, 0.0544, 0.9093], ["O", 0.1583, 0.9382, 0.7343], ["O", 0.1961, 0.8578, 0.9608], ["Ti", 0.3134, 0.6118, 0.8711], ["Ti", 0.3183, 0.4842, 0.7063], ["O", 0.7306, 0.9157, 0.9061], ["O", 0.936, 0.5894, 0.8174], ["O", 0.8038, 0.6957, 0.9059], ["Ti", 0.8365, 0.9899, 0.7089], ["O", 0.4487, 0.8036, 0.8652], ["Ti", 0.643, 0.6558, 0.7439], ["O", 0.9664, 0.9918, 0.6783], ["O", 0.8516, 0.055, 0.8421], ["O", 0.6078, 0.4214, 0.9029], ["O", 0.3529, 0.665, 0.6777], ["O", 0.2792, 0.9284, 0.8471], ["Ti", 0.1498, 0.1645, 0.9269], ["O", 0.6281, 0.5574, 0.8483], ["Ti", 0.7611, 0.5093, 0.9304], ["O", 0.1575, 0.3568, 0.677], ["O", 0.5013, 0.0183, 0.7878], ["O", 0.4427, 0.3055, 0.8274], ["O", 0.0447, 0.2316, 0.9056], ["O", 0.6824, 0.3636, 0.961], ["Ti", 0.0234, 0.8094, 0.7612], ["O", 0.0034, 0.008, 0.96], ["Ti", 0.478, 0.4574, 0.8853], ["O", 0.8052, 0.8246, 0.7313], ["Sc", 0.1104, 0.9325, 0.8731], ["O", 0.4999, 0.0157, 0.9641], ["O", 0.5927, 0.6133, 0.7847], ["O", 0.6656, 0.857, 0.677], ["O", 0.9688, 0.1746, 0.7305], ["O", 0.9721, 0.4816, 0.6778], ["Ti", 0.1245, 0.7164, 0.8295], ["O", 0.8288, 0.1755, 0.9604], ["O", 0.9223, 0.856, 0.787], ["O", 0.8537, 0.3693, 0.7288], ["O", 0.1761, 0.334, 0.9601], ["Sc", 0.6581, 0.0275, 0.9333], ["O", 0.4646, 0.0062, 0.9082], ["Ti", 0.35, 0.9693, 0.7646], ["O", 0.3312, 0.1156, 0.7873], ["O", 0.6876, 0.8543, 0.9609], ["O", 0.6654, 0.3532, 0.6791], ["O", 0.007, 0.3657, 0.7847], ["Ti", 0.248, 0.2032, 0.8076], ["Sc", 0.8389, 0.619, 0.8629], ["Ti", 0.1128, 0.3108, 0.7656], ["O", 0.1511, 0.4507, 0.7302], ["O", 0.3322, 0.3539, 0.7291], ["O", 0.2021, 0.6078, 0.8374], ["O", 0.8484, 0.1707, 0.678], ["Ti", 0.8739, 0.0789, 0.8847], ["Sc", 0.8802, 0.4526, 0.7781], ["O", 0.3375, 0.1469, 0.6771], ["O", 0.5797, 0.1383, 0.8457], ["O", 0.3277, 0.1607, 0.9623], ["O", 0.9863, 0.9852, 0.9036], ["Ti", 0.3377, 0.5126, 0.9372], ["O", 0.198, 0.5259, 0.9058], ["Sc", 0.4774, 0.3088, 0.7091], ["Sc", 0.9709, 0.3726, 0.9236], ["O", 0.4829, 0.5051, 0.9616], ["O", 0.336, 0.6525, 0.9619], ["Ti", 0.9475, 0.9785, 0.821], ["O", 0.0574, 0.7229, 0.8693], ["O", 0.9248, 0.6235, 0.7453], ["O", 0.4715, 0.6075, 0.9036], ["O", 0.3176, 0.333, 0.9099], ["Ti", 0.8321, 0.8448, 0.9311], ["Ti", 0.5043, 0.8427, 0.7066], ["O", 0.4884, 0.6621, 0.7262], ["O", 0.1335, 0.089, 0.8411], ["Ti", 0.4496, 0.9735, 0.8658], ["O", 0.829, 0.6795, 0.9613], ["O", 0.8441, 0.6493, 0.6776], ["O", 0.7892, 0.1769, 0.9002], ["O", 0.4712, 0.9731, 0.6772], ["O", 0.8758, 0.484, 0.9041], ["O", 0.0684, 0.1362, 0.7873], ["O", 0.4316, 0.123, 0.7311], ["Ti", 0.9765, 0.328, 0.7063], ["Ti", 0.3383, 0.0137, 0.9402], ["O", 0.1683, 0.8401, 0.6756], ["O", 0.3557, 0.8557, 0.7291], ["O", 0.9129, 0.8329, 0.848], ["O", 0.292, 0.3838, 0.7916], ["O", 0.1729, 0.8131, 0.7865], ["Ti", 0.3011, 0.9743, 0.7026], ["O", 0.9946, 0.4929, 0.9609], ["O", 0.365, 0.4903, 0.8504]]}, "structure_after_r2scan": {"lattice_angstrom": [[9.228, 5.328, 0.0], [-9.228, 5.328, 0.0], [0.0, 0.0, 42.873]], "sites_fractional": [["Si", 0.9944, 0.4955, 0.6394], ["Si", 0.1634, 0.8305, 0.6381], ["Si", 0.9931, 0.9959, 0.6404], ["Si", 0.1635, 0.3343, 0.6389], ["Si", 0.3342, 0.6639, 0.6396], ["Si", 0.3309, 0.1606, 0.6388], ["Si", 0.4918, 0.4923, 0.6396], ["Si", 0.6653, 0.834, 0.639], ["Si", 0.4945, 0.9937, 0.6389], ["Si", 0.6647, 0.3336, 0.6405], ["Si", 0.8336, 0.6629, 0.6399], ["Si", 0.833, 0.1639, 0.6395], ["C", 0.1645, 0.6625, 0.6258], ["C", 0.3308, 0.9964, 0.6235], ["C", 0.1637, 0.1644, 0.6264], ["C", 0.3307, 0.4977, 0.6239], ["C", 0.4982, 0.8307, 0.6241], ["C", 0.4974, 0.3294, 0.6249], ["C", 0.6638, 0.6631, 0.6269], ["C", 0.831, 0.9984, 0.624], ["C", 0.6641, 0.1646, 0.6267], ["C", 0.8304, 0.4969, 0.6242], ["C", 0.9967, 0.8315, 0.6249], ["C", 0.9966, 0.3311, 0.6242], ["Si", 0.1663, 0.6655, 0.5809], ["Si", 0.3331, 0.9995, 0.5801], ["Si", 0.1659, 0.1661, 0.5812], ["Si", 0.3329, 0.4997, 0.5804], ["Si", 0.4996, 0.8328, 0.5804], ["Si", 0.4997, 0.3326, 0.5807], ["Si", 0.6661, 0.6659, 0.5813], ["Si", 0.833, 0.9999, 0.5804], ["Si", 0.6663, 0.1664, 0.5813], ["Si", 0.8326, 0.4993, 0.5805], ["Si", 0.9991, 0.833, 0.5807], ["Si", 0.9993, 0.333, 0.5804], ["C", 0.1667, 0.5, 0.5659], ["C", 0.3333, 0.8333, 0.5659], ["C", 0.1667, 1.0, 0.5659], ["C", 0.3333, 0.3333, 0.5659], ["C", 0.5, 0.6667, 0.5659], ["C", 0.5, 0.1667, 0.5659], ["C", 0.6667, 0.5, 0.5659], ["C", 0.8333, 0.8333, 0.5659], ["C", 0.6667, 1.0, 0.5659], ["C", 0.8333, 0.3333, 0.5659], ["C", 0.0, 0.6667, 0.5659], ["C", 0.0, 0.1667, 0.5659], ["Si", 0.1667, 0.5, 0.5217], ["Si", 0.3333, 0.8333, 0.5217], ["Si", 0.1667, 1.0, 0.5217], ["Si", 0.3333, 0.3333, 0.5217], ["Si", 0.5, 0.6667, 0.5217], ["Si", 0.5, 0.1667, 0.5217], ["Si", 0.6667, 0.5, 0.5217], ["Si", 0.8333, 0.8333, 0.5217], ["Si", 0.6667, 1.0, 0.5217], ["Si", 0.8333, 0.3333, 0.5217], ["Si", 0.0, 0.6667, 0.5217], ["Si", 0.0, 0.1667, 0.5217], ["C", 0.1667, 0.6667, 0.507], ["C", 0.3333, 0.0, 0.507], ["C", 0.1667, 0.1667, 0.507], ["C", 0.3333, 0.5, 0.507], ["C", 0.5, 0.8333, 0.507], ["C", 0.5, 0.3333, 0.507], ["C", 0.6667, 0.6667, 0.507], ["C", 0.8333, 0.0, 0.507], ["C", 0.6667, 0.1667, 0.507], ["C", 0.8333, 0.5, 0.507], ["C", 0.0, 0.8333, 0.507], ["C", 0.0, 0.3333, 0.507], ["Si", 0.1667, 0.6667, 0.463], ["Si", 0.3333, 0.0, 0.463], ["Si", 0.1667, 0.1667, 0.463], ["Si", 0.3333, 0.5, 0.463], ["Si", 0.5, 0.8333, 0.463], ["Si", 0.5, 0.3333, 0.463], ["Si", 0.6667, 0.6667, 0.463], ["Si", 0.8333, 0.0, 0.463], ["Si", 0.6667, 0.1667, 0.463], ["Si", 0.8333, 0.5, 0.463], ["Si", 0.0, 0.8333, 0.463], ["Si", 0.0, 0.3333, 0.463], ["C", 1.0, 0.5, 0.4485], ["C", 0.1667, 0.8333, 0.4485], ["C", 0.0, 0.0, 0.4485], ["C", 0.1667, 0.3333, 0.4485], ["C", 0.3333, 0.6667, 0.4485], ["C", 0.3333, 0.1667, 0.4485], ["C", 0.5, 0.5, 0.4485], ["C", 0.6667, 0.8333, 0.4485], ["C", 0.5, 1.0, 0.4485], ["C", 0.6667, 0.3333, 0.4485], ["C", 0.8333, 0.6667, 0.4485], ["C", 0.8333, 0.1667, 0.4485], ["Si", 1.0, 0.5, 0.4043], ["Si", 0.1667, 0.8333, 0.4043], ["Si", 0.0, 0.0, 0.4043], ["Si", 0.1667, 0.3333, 0.4043], ["Si", 0.3333, 0.6667, 0.4043], ["Si", 0.3333, 0.1667, 0.4043], ["Si", 0.5, 0.5, 0.4043], ["Si", 0.6667, 0.8333, 0.4043], ["Si", 0.5, 1.0, 0.4043], ["Si", 0.6667, 0.3333, 0.4043], ["Si", 0.8333, 0.6667, 0.4043], ["Si", 0.8333, 0.1667, 0.4043], ["C", 0.1667, 0.6667, 0.3896], ["C", 0.3333, 0.0, 0.3896], ["C", 0.1667, 0.1667, 0.3896], ["C", 0.3333, 0.5, 0.3896], ["C", 0.5, 0.8333, 0.3896], ["C", 0.5, 0.3333, 0.3896], ["C", 0.6667, 0.6667, 0.3896], ["C", 0.8333, 0.0, 0.3896], ["C", 0.6667, 0.1667, 0.3896], ["C", 0.8333, 0.5, 0.3896], ["C", 0.0, 0.8333, 0.3896], ["C", 0.0, 0.3333, 0.3896], ["H", 0.1667, 0.6667, 0.3646], ["H", 0.3333, 0.0, 0.3646], ["H", 0.1667, 0.1667, 0.3646], ["H", 0.3333, 0.5, 0.3646], ["H", 0.5, 0.8333, 0.3646], ["H", 0.5, 0.3333, 0.3646], ["H", 0.6667, 0.6667, 0.3646], ["H", 0.8333, 0.0, 0.3646], ["H", 0.6667, 0.1667, 0.3646], ["H", 0.8333, 0.5, 0.3646], ["H", 0.0, 0.8333, 0.3646], ["H", 0.0, 0.3333, 0.3646], ["Si", 0.0014, 0.5003, 0.9988], ["Si", 0.1719, 0.836, 0.9996], ["Si", 0.0024, 0.0027, 0.9992], ["Si", 0.1686, 0.3341, 0.9997], ["Si", 0.3351, 0.6663, 0.0], ["Si", 0.3351, 0.1683, 0.0008], ["Si", 0.4992, 0.5018, 0.9999], ["Si", 0.6721, 0.837, 0.9993], ["Si", 0.5033, 0.0051, 0.0023], ["Si", 0.6715, 0.3403, 0.9992], ["Si", 0.8349, 0.6695, 0.9999], ["Si", 0.8355, 0.1703, 0.999], ["C", 0.1686, 0.6682, 0.0137], ["C", 0.3352, 0.0023, 0.0156], ["C", 0.1681, 0.168, 0.0142], ["C", 0.3332, 0.5001, 0.0153], ["C", 0.5031, 0.8353, 0.0138], ["C", 0.502, 0.3357, 0.0139], ["C", 0.6676, 0.6685, 0.0142], ["C", 0.8367, 0.0036, 0.0142], ["C", 0.6706, 0.1723, 0.0146], ["C", 0.8372, 0.5044, 0.0145], ["C", 0.0035, 0.8362, 0.0135], ["C", 0.0024, 0.3345, 0.014], ["Si", 0.1666, 0.6667, 0.0582], ["Si", 0.3333, 0.0002, 0.0592], ["Si", 0.1665, 0.1668, 0.0586], ["Si", 0.3328, 0.4996, 0.0588], ["Si", 0.5006, 0.8332, 0.0585], ["Si", 0.5004, 0.3337, 0.0584], ["Si", 0.6666, 0.6668, 0.0584], ["Si", 0.8341, 0.0008, 0.0583], ["Si", 0.6678, 0.1682, 0.0586], ["Si", 0.834, 0.5008, 0.0584], ["Si", 0.0006, 0.8337, 0.0582], ["Si", 0.0004, 0.3333, 0.0583], ["C", 0.1667, 0.5, 0.0733], ["C", 0.3333, 0.8333, 0.0733], ["C", 0.1667, 1.0, 0.0733], ["C", 0.3333, 0.3333, 0.0733], ["C", 0.5, 0.6667, 0.0733], ["C", 0.5, 0.1667, 0.0733], ["C", 0.6667, 0.5, 0.0733], ["C", 0.8333, 0.8333, 0.0733], ["C", 0.6667, 1.0, 0.0733], ["C", 0.8333, 0.3333, 0.0733], ["C", 0.0, 0.6667, 0.0733], ["C", 0.0, 0.1667, 0.0733], ["Si", 0.1667, 0.5, 0.1175], ["Si", 0.3333, 0.8333, 0.1175], ["Si", 0.1667, 1.0, 0.1175], ["Si", 0.3333, 0.3333, 0.1175], ["Si", 0.5, 0.6667, 0.1175], ["Si", 0.5, 0.1667, 0.1175], ["Si", 0.6667, 0.5, 0.1175], ["Si", 0.8333, 0.8333, 0.1175], ["Si", 0.6667, 1.0, 0.1175], ["Si", 0.8333, 0.3333, 0.1175], ["Si", 0.0, 0.6667, 0.1175], ["Si", 0.0, 0.1667, 0.1175], ["C", 0.1667, 0.6667, 0.1322], ["C", 0.3333, 0.0, 0.1322], ["C", 0.1667, 0.1667, 0.1322], ["C", 0.3333, 0.5, 0.1322], ["C", 0.5, 0.8333, 0.1322], ["C", 0.5, 0.3333, 0.1322], ["C", 0.6667, 0.6667, 0.1322], ["C", 0.8333, 0.0, 0.1322], ["C", 0.6667, 0.1667, 0.1322], ["C", 0.8333, 0.5, 0.1322], ["C", 0.0, 0.8333, 0.1322], ["C", 0.0, 0.3333, 0.1322], ["Si", 0.1667, 0.6667, 0.1762], ["Si", 0.3333, 0.0, 0.1762], ["Si", 0.1667, 0.1667, 0.1762], ["Si", 0.3333, 0.5, 0.1762], ["Si", 0.5, 0.8333, 0.1762], ["Si", 0.5, 0.3333, 0.1762], ["Si", 0.6667, 0.6667, 0.1762], ["Si", 0.8333, 0.0, 0.1762], ["Si", 0.6667, 0.1667, 0.1762], ["Si", 0.8333, 0.5, 0.1762], ["Si", 0.0, 0.8333, 0.1762], ["Si", 0.0, 0.3333, 0.1762], ["C", 1.0, 0.5, 0.1907], ["C", 0.1667, 0.8333, 0.1907], ["C", 0.0, 0.0, 0.1907], ["C", 0.1667, 0.3333, 0.1907], ["C", 0.3333, 0.6667, 0.1907], ["C", 0.3333, 0.1667, 0.1907], ["C", 0.5, 0.5, 0.1907], ["C", 0.6667, 0.8333, 0.1907], ["C", 0.5, 1.0, 0.1907], ["C", 0.6667, 0.3333, 0.1907], ["C", 0.8333, 0.6667, 0.1907], ["C", 0.8333, 0.1667, 0.1907], ["Si", 1.0, 0.5, 0.2349], ["Si", 0.1667, 0.8333, 0.2349], ["Si", 0.0, 0.0, 0.2349], ["Si", 0.1667, 0.3333, 0.2349], ["Si", 0.3333, 0.6667, 0.2349], ["Si", 0.3333, 0.1667, 0.2349], ["Si", 0.5, 0.5, 0.2349], ["Si", 0.6667, 0.8333, 0.2349], ["Si", 0.5, 1.0, 0.2349], ["Si", 0.6667, 0.3333, 0.2349], ["Si", 0.8333, 0.6667, 0.2349], ["Si", 0.8333, 0.1667, 0.2349], ["C", 0.1667, 0.6667, 0.2496], ["C", 0.3333, 0.0, 0.2496], ["C", 0.1667, 0.1667, 0.2496], ["C", 0.3333, 0.5, 0.2496], ["C", 0.5, 0.8333, 0.2496], ["C", 0.5, 0.3333, 0.2496], ["C", 0.6667, 0.6667, 0.2496], ["C", 0.8333, 0.0, 0.2496], ["C", 0.6667, 0.1667, 0.2496], ["C", 0.8333, 0.5, 0.2496], ["C", 0.0, 0.8333, 0.2496], ["C", 0.0, 0.3333, 0.2496], ["H", 0.1667, 0.6667, 0.2746], ["H", 0.3333, 0.0, 0.2746], ["H", 0.1667, 0.1667, 0.2746], ["H", 0.3333, 0.5, 0.2746], ["H", 0.5, 0.8333, 0.2746], ["H", 0.5, 0.3333, 0.2746], ["H", 0.6667, 0.6667, 0.2746], ["H", 0.8333, 0.0, 0.2746], ["H", 0.6667, 0.1667, 0.2746], ["H", 0.8333, 0.5, 0.2746], ["H", 0.0, 0.8333, 0.2746], ["H", 0.0, 0.3333, 0.2746], ["Ti", 0.4979, 0.4938, 0.8176], ["Ti", 0.8271, 0.5082, 0.7056], ["O", 0.6937, 0.3184, 0.791], ["O", 0.6661, 0.97, 0.7263], ["O", 0.4606, 0.4633, 0.6774], ["Ti", 0.54, 0.1785, 0.8089], ["O", 0.6563, 0.4962, 0.7273], ["O", 0.2437, 0.0488, 0.9093], ["O", 0.164, 0.9315, 0.7349], ["O", 0.1974, 0.8531, 0.9611], ["Ti", 0.3104, 0.598, 0.8706], ["Ti", 0.3215, 0.4864, 0.7055], ["O", 0.7372, 0.9117, 0.9061], ["O", 0.9406, 0.5861, 0.8164], ["O", 0.8142, 0.6935, 0.9056], ["Ti", 0.8412, 0.9875, 0.7084], ["O", 0.4502, 0.7891, 0.8645], ["Ti", 0.6468, 0.6529, 0.7435], ["O", 0.969, 0.9886, 0.6782], ["O", 0.8664, 0.0562, 0.8418], ["O", 0.6105, 0.4187, 0.904], ["O", 0.3548, 0.6629, 0.6777], ["O", 0.2829, 0.9175, 0.8473], ["Ti", 0.1549, 0.159, 0.9273], ["O", 0.6301, 0.5565, 0.8497], ["Ti", 0.7667, 0.506, 0.9305], ["O", 0.1588, 0.3559, 0.677], ["O", 0.5085, 0.0082, 0.7871], ["O", 0.4604, 0.3063, 0.825], ["O", 0.0449, 0.2244, 0.9064], ["O", 0.6843, 0.3617, 0.9613], ["Ti", 0.0317, 0.8016, 0.7615], ["O", 0.0049, 0.0043, 0.9601], ["Ti", 0.4814, 0.4553, 0.8861], ["O", 0.8064, 0.8217, 0.7311], ["Sc", 0.1157, 0.9267, 0.8728], ["O", 0.503, 0.0158, 0.964], ["O", 0.603, 0.6096, 0.7848], ["O", 0.6678, 0.8551, 0.6771], ["O", 0.9759, 0.1709, 0.7297], ["O", 0.972, 0.4783, 0.6779], ["Ti", 0.1276, 0.7067, 0.8294], ["O", 0.8296, 0.1719, 0.9606], ["O", 0.9331, 0.856, 0.7865], ["O", 0.8575, 0.3639, 0.7289], ["O", 0.1765, 0.331, 0.9604], ["Sc", 0.661, 0.0209, 0.9334], ["O", 0.4613, 0.9901, 0.908], ["Ti", 0.3572, 0.9634, 0.7639], ["O", 0.3397, 0.1066, 0.7881], ["O", 0.6898, 0.8519, 0.9609], ["O", 0.6656, 0.3506, 0.6792], ["O", 0.0258, 0.3668, 0.7838], ["Ti", 0.2608, 0.2007, 0.8074], ["Sc", 0.8432, 0.6209, 0.8615], ["Ti", 0.1337, 0.3145, 0.7643], ["O", 0.1561, 0.4524, 0.7296], ["O", 0.3318, 0.3535, 0.7297], ["O", 0.1972, 0.5904, 0.8373], ["O", 0.8503, 0.1671, 0.678], ["Ti", 0.8788, 0.0754, 0.8848], ["Sc", 0.8909, 0.4445, 0.7766], ["O", 0.3394, 0.1456, 0.6772], ["O", 0.5823, 0.125, 0.8456], ["O", 0.3253, 0.1542, 0.9621], ["O", 0.9924, 0.9802, 0.9034], ["Ti", 0.3394, 0.5089, 0.938], ["O", 0.1993, 0.5177, 0.9059], ["Sc", 0.4778, 0.3074, 0.7089], ["Sc", 0.971, 0.3642, 0.9249], ["O", 0.4828, 0.5014, 0.962], ["O", 0.3358, 0.6494, 0.9619], ["Ti", 0.9604, 0.9804, 0.8201], ["O", 0.0597, 0.715, 0.8691], ["O", 0.9274, 0.6177, 0.7448], ["O", 0.4741, 0.603, 0.9046], ["O", 0.3195, 0.3269, 0.9106], ["Ti", 0.8386, 0.8415, 0.9312], ["Ti", 0.5116, 0.8429, 0.7061], ["O", 0.4914, 0.661, 0.7264], ["O", 0.1461, 0.0856, 0.8405], ["Ti", 0.4519, 0.9594, 0.8656], ["O", 0.8315, 0.678, 0.9614], ["O", 0.8458, 0.6476, 0.6779], ["O", 0.789, 0.1691, 0.9], ["O", 0.4733, 0.9718, 0.6773], ["O", 0.8777, 0.4736, 0.9048], ["O", 0.085, 0.1379, 0.7866], ["O", 0.4336, 0.1212, 0.7313], ["Ti", 0.9802, 0.3233, 0.706], ["Ti", 0.3396, 0.0063, 0.9402], ["O", 0.1694, 0.8397, 0.676], ["O", 0.3609, 0.8525, 0.7287], ["O", 0.9219, 0.8323, 0.8472], ["O", 0.3055, 0.3854, 0.7919], ["O", 0.1812, 0.805, 0.7864], ["Ti", 0.3055, 0.9725, 0.7021], ["O", 0.996, 0.49, 0.9612], ["O", 0.3654, 0.4762, 0.8511]]}, "definitions": "The barrier for holes is the channel's valence edge less the insulator's, and that for electrons is the insulator's conduction edge less the channel's. By our own rule, the glass's valence edge passes over one filled level for every 20 anions, which in oxides usually puts it 0.2 to 0.7 eV under the highest, and with nitrogen can put it further. Its conduction edge passes over up to as many empty levels that are spread over fewer than ten atoms.", "run_times": ["r²SCAN and HSE06 on the channel's crystal (8 atoms): 8 s on 16 vCPUs (Intel Xeon).", "melt, quench and vibrations of the glass with PET-MAD, 6 runs (116 atoms): 2,890 to 3,212 s each on 4 vCPUs (AMD EPYC).", "r²SCAN relaxation of the glass in the DFT code, 6 runs (116 atoms): 188 to 432 s each on 16 vCPUs (AMD EPYC, Intel Xeon).", "levels of the glass in the DFT code, once with HSE06 and twice with dielectric-dependent PBE0, 6 runs (116 atoms): 326 to 582 s each on 16 vCPUs (AMD EPYC, Intel Xeon).", "melt and quench of the insulator on the channel with PET-MAD, 10 runs (267 atoms): 1,107 to 2,271 s each on 16 vCPUs (AMD EPYC, Intel Xeon).", "r²SCAN relaxation of the stack in the DFT code, 10 runs (363 atoms): 186 to 449 s each on 16 vCPUs (Intel Xeon)."]}